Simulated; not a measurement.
{"material": "amorphous Zr₆₇Al₃₃ oxide", "nominal_atomic_percent": {"Al": 11.64, "O": 64.73, "Zr": 23.63}, "how_its_cells_were_made": "The learned potential PET-MAD-S 1.6 cooled 6 melts of about 102 atoms (starting temperature 3600 to 3900 K) at 79 to 87 K/ps, with its pressure corrected to DFT's, to 45% of their starting temperature, and then to 300 K in a few ps. VASP, in r²SCAN+rVV10 without spin, then relaxed each glass's atoms and volume at 0 K. Springs kept the hot anions from pairing. So fast a quench leaves more disorder than a real glass has, and the composition may really crystallise or unmix.", "cell": "Number 5 of 6. One cell's values scatter about the glass's.", "atoms_in_the_cell": {"Al": 12, "O": 66, "Zr": 24}, "structure": {"method": "A learned potential's quench, last relaxed in r²SCAN+rVV10 by our DFT code.", "cubic_cell_side_angstrom": 10.629, "positions_angstrom": {"Al": [[5.27, 4.95, 3.99], [1.53, 8.84, 7.82], [0.93, 9.77, 2.28], [5.72, 2.67, 5.78], [6.34, 10.49, 3.96], [8.74, 0.34, 1.01], [8.96, 2.93, 0.26], [6.99, 4.91, 1.64], [2.31, 7.23, 1.35], [3.2, 0.29, 9.43], [9.04, 9.17, 3.97], [10.23, 8.22, 10.56]], "O": [[1.9, 1.49, 5.14], [7.89, 7.24, 6.05], [9.5, 1.53, 6.92], [8.2, 7.64, 8.81], [3.54, 1.18, 7.94], [7.79, 9.95, 2.98], [0.81, 8.3, 1.25], [4.98, 2.81, 10.0], [1.24, 4.78, 8.08], [4.4, 3.55, 6.82], [8.64, 10.07, 8.2], [1.59, 0.72, 10.01], [5.45, 8.78, 3.4], [6.65, 2.4, 7.28], [2.65, 5.61, 2.17], [0.18, 5.86, 4.22], [3.58, 2.32, 1.59], [2.23, 6.17, 10.47], [6.01, 8.83, 0.85], [10.51, 0.4, 1.56], [10.55, 3.45, 0.81], [5.69, 3.66, 1.86], [2.21, 7.2, 7.95], [3.5, 8.2, 0.38], [0.46, 8.06, 6.47], [4.32, 0.23, 0.15], [6.42, 3.85, 4.69], [2.63, 6.31, 5.0], [9.02, 3.84, 5.38], [5.17, 0.67, 2.8], [7.03, 5.24, 8.05], [3.79, 3.87, 3.98], [1.57, 2.85, 2.97], [9.51, 4.07, 9.08], [9.85, 5.79, 6.78], [2.38, 0.18, 2.33], [9.34, 1.4, 10.11], [4.5, 5.78, 7.8], [6.08, 10.42, 8.15], [8.8, 9.17, 0.44], [1.0, 10.41, 7.12], [10.12, 6.46, 10.26], [5.34, 6.32, 5.12], [4.85, 5.39, 10.21], [7.06, 0.44, 0.18], [3.26, 9.71, 5.14], [0.96, 2.31, 7.91], [4.53, 8.18, 6.62], [4.4, 1.51, 5.42], [5.69, 7.86, 8.93], [2.89, 8.22, 2.8], [2.28, 3.49, 10.52], [5.84, 6.03, 2.62], [9.8, 1.62, 4.14], [3.15, 9.39, 8.51], [8.95, 9.77, 5.64], [8.61, 7.54, 3.5], [0.13, 9.57, 3.84], [8.19, 2.03, 1.75], [0.2, 8.97, 9.05], [6.18, 10.01, 5.67], [8.24, 4.7, 2.96], [1.31, 4.02, 5.78], [7.55, 6.45, 0.79], [7.61, 4.06, 0.13], [7.03, 1.43, 4.78]], "Zr": [[8.93, 5.8, 4.74], [1.4, 1.95, 1.1], [0.16, 0.46, 5.32], [3.89, 7.87, 4.63], [8.23, 2.76, 3.77], [3.8, 7.13, 9.23], [7.51, 0.59, 6.85], [10.16, 3.65, 7.12], [9.24, 8.28, 7.18], [0.8, 4.8, 10.0], [5.44, 4.06, 8.51], [3.35, 1.72, 3.59], [6.98, 9.31, 9.64], [3.83, 4.33, 0.9], [6.02, 6.87, 6.99], [4.21, 9.5, 1.74], [5.67, 1.74, 0.89], [6.98, 7.8, 2.22], [8.28, 5.74, 9.62], [1.27, 6.13, 6.52], [2.65, 2.54, 6.72], [10.53, 0.62, 8.66], [4.39, 10.22, 6.74], [1.8, 4.69, 3.8]]}}, "density": {"method": "The volume that VASP's r²SCAN+rVV10 gave after the learned potential's quench.", "known_error": "It was 4% from the measured density (root mean square) in 45 oxide glasses and dense films.", "g_per_cm3": 4.94}, "thermal_conductivity": {"method": "Calculated by the harmonic theory of Allen and Feldman, in r²SCAN+rVV10 without spin, by our plane-wave PAW DFT code. That relaxed the cell's atoms again at its volume, to 0.003 eV/Å, and found its force constants by perturbation theory, at 500 eV and Γ. They were interpolated to 4×4×4 wavevectors, with the long-ranged forces of the Born charges. A mode's diffusivity sums its couplings to the others by the heat flux, and we gave that sum's delta function a Gaussian's standard deviation of 1.2 meV, which is four spacings of the lower half of the modes. The modes have Bose–Einstein statistics, and the structure is frozen at every temperature. Anharmonicity, the long free paths of sound waves, any electrons' heat and a film's interfaces are left out.", "known_error": "It usually reads low, and it failed its check on films. For about 55 bulk oxide glasses at room temperature, it gave a median 0.8 of the measured value, and 0.65 to 1.1 for eight in ten. About a quarter of those were measured as diffusivities, which we multiplied by our own heat capacities. For 19 oxide and nitride films the median was 0.8 too, but that range was 0.5 to 1.6, and it predicted the changes between one laboratory's films no better than assuming none. In–Zn and In–Ga–Zn oxides read 0.45 to 0.75, and no oxide of Hf or Zr could be checked. Other temperatures are nearly unchecked, and the cold values can be much lower still, as Si₃N₄'s was at 100 K.", "cautions": ["Some of these results are doubtful; see the notes after them."], "at_300_k_w_per_m_k": 1.1, "along_x_y_and_z_at_300_k_w_per_m_k": [1.07, 1.18, 1.04], "by_temperature_w_per_m_k": {"100 K": 0.493, "150 K": 0.717, "200 K": 0.886, "250 K": 1.01, "300 K": 1.1, "400 K": 1.21, "500 K": 1.27, "600 K": 1.31}, "notes_on_the_results": {"cautions": ["In this cell, some interpolated modes away from Γ are imaginary, and are left out.", "In this cell, halving or doubling the Gaussian changes the value at 100 K by 16%."]}}, "dielectric_response": {"method": "Perturbation theory in r²SCAN+rVV10 by our DFT code, on a shifted 2×2×2 mesh, with the ions' part from the harmonic modes at Γ. One soft mode can dominate that part in a cell.", "known_error": "These weren't themselves checked against measurements. In 356 oxide cells both constants were a median 2% above those of a method in VASP, whose static constant erred by about 25% against measured oxides. That one was 1.6 to 1.8 times too high for five of nine films with much La or Zr, and only 0.4 to 0.6 of the four highest measured constants, those of Nb₂O₅, SrTa₂O₆, LaLuO₃ and a bismuth borate.", "electronic_dielectric_constant": 4.2, "static_dielectric_constant": 45.7, "mean_born_charges_e": {"Al": 3.02, "O": -2.37, "Zr": 5.01}}, "run_times": ["r²SCAN+rVV10 relaxation, perturbation theory with a field and Allen–Feldman sums in our DFT code (102 atoms): 477 s on 16 vCPUs (AMD EPYC)."]}